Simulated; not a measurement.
{"film": "amorphous Ga–Zn oxide (Ga:Zn = 2:1)", "defect": "one H in an oxygen vacancy", "method": "Plane-wave PAW DFT in VASP 6.6.1, with the potentials In_d, Ga_d_GW, Zn, O and H, at 450 eV, in a periodic amorphous cell of about 72 metal atoms, made self-consistent at the one k-point (¼, ¼, ¼). Each run begins with a rough one in PBEsol, which in a charged cell gives a BRMIX warning, as it starts from neutral atoms. Every run is a single point at a structure that r²SCAN relaxed in our DFT code, in a cell that a learned potential had quenched. A defect's structure is a minimum from a search about one site. It needn't be the lowest there, nor its charge the stable one. The cell has one defect for about 100 O, and a uniform background cancels any charge. Its O are matched to the perfect film's by the least movement, which also names any vacant site, and a distance from the defect is from the nearest of that site and its H. r²SCAN and LAK are meta-GGAs, and HSE06 is a screened hybrid. A hyperfine coupling, as ESR or ENDOR sees it, is between the cell's one unpaired electron and a nucleus, with the atoms at rest, scalar relativity and no spin–orbit coupling. It has an isotropic (Fermi contact) part and a dipolar one, and its principal values include both. The core's polarisation is included for O, and left out for the metals. The nuclear g-factors are 5.586 for ¹H, −0.758 for ¹⁷O, 1.231 for ¹¹⁵In, 1.344 for ⁶⁹Ga and 0.350 for ⁶⁷Zn, from PySCF's table. An atom's spin is that within its own sphere, so the atoms' spins add up to less than one, and H's small sphere holds only about 37% of a neutral H atom's. The spread is the share of the atoms over which the spin lies, by the participation ratio of their spins' sizes. The pattern's standard deviation is that in field of all the ESR lines together, resolved splittings included, from the couplings of all the cell's In, Ga and H, taken as those isotopes, over all directions, at a g of 2 and in a much greater field. It isn't one line's width, and where one nucleus gives most of it, ESR may see separate lines. In, Ga and Zn count as bonded to O within 2.65, 2.35 and 2.5 Å, and to H within 2.45, 2.2 and 2.25, and H to O within 1.3.", "film's_making": "The film is modelled by 8 cubic, periodic and stoichiometric cells of 168 atoms, with no surface and no hydrogen of their own. A learned potential cooled each from a melt, at 10 K/ps from 1,900 to 700 K, at no pressure. r²SCAN relaxed the cells to zero pressure, though a cube keeps a shear stress of about 1 GPa, and aged them: it put a vacancy (neutral, and +2) or a proton at each O, or a hydride beside each metal atom, relaxed, undid that and relaxed again, and kept any form that was over 0.04 eV lower with no O–O or metal–metal bond. A wider search can still find lower ones. A sputtered or ALD film isn't made so, and its structure may differ.", "known_errors": "Such a form is almost never the stable one, and many sites have none. Of about 2,100, 99% lay over the mean of the two neighbouring charges in HSE06, and a neutral H atom by 1.7 to 3.2 eV. In eight small radicals in r²SCAN, each element's largest principal values were on average within 3% of those of PySCF with all electrons. In another, whose spin lies in a p orbital of O, r²SCAN's isotropic part there was 50% too large, and HSE06's 4%. At a Zn with spin in its d shell, the core's term that is left out can exceed the isotropic coupling. In six defects' cells in r²SCAN, four k-points moved the largest isotropic coupling by at most 3%, though in three the gap closed, so a larger cell, which wasn't tried, might not hold the electron so. LAK's and HSE06's values are at r²SCAN's structure, and would differ at their own. No second code has repeated a film.", "lab_check": "Against the largest principal values at ten nuclei, of interstitial Zn in ZnSe, H in CaF₂, muonium in MgO and the radicals ZnH, GaO and InO, HSE06's median miss was 5%, with eight within 30%, which passes our bars of 15% and three quarters. r²SCAN's was 5%, and LAK's 6%. But the only Ga and In among them, in GaO and InO, were 46 and 68% too small in HSE06, 30 and 44% in r²SCAN, and 10 and 12% in LAK. We found no measured coupling of a vacancy, or in a film.", "series": "Hyperfine couplings: single H atoms in oxygen vacancies in amorphous Ga–Zn oxide (Ga:Zn = 2:1)", "cell": {"name": "cell 2, site 149", "atoms_with_no_defect": "Ga48 Zn24 O96", "side_Å": 12.77, "film's_density_g/cm³": 5.08}, "charge": "0", "hydrogen_is": "H on metal", "metals_about_the_vacant_site_in_the_perfect_film": "Ga3", "atoms_within_4_Å_of_the_defect_or_described_below,_by_their_numbers_in_this_cell,_xyz_in_Å": "the vacant site: 0.14 -0.68 0.16; H 167: 0.00 0.00 0.00; Ga 7: -0.72 1.24 0.68; Ga 15: -1.15 -2.33 1.03; Ga 45: 1.92 -1.63 1.41; O 102: 0.31 -2.10 2.16; O 95: 1.85 -2.44 -0.28; O 108: -2.34 -1.52 -0.09; Ga 25: 1.80 -1.53 -1.82; O 142: 2.47 0.07 1.51; O 85: -2.57 1.02 0.65; O 140: -0.26 1.45 2.45; O 115: 0.10 -1.52 -2.57; O 90: -0.40 2.90 -0.05; Zn 62: -1.89 -1.44 -1.93; Ga 40: 1.77 1.76 -1.75; O 144: -0.77 -3.79 0.02; O 73: 2.60 0.07 -2.07; O 113: -2.29 -1.82 2.48; Ga 33: -3.28 -0.56 1.30; Zn 58: -0.60 3.01 -1.91; Zn 49: 0.99 -4.17 -0.44; Zn 64: -0.66 -1.15 3.78; O 165: 3.18 2.18 -0.61; Ga 10: 1.16 1.27 3.58; Ga 4: 3.85 0.83 0.64; Zn 65: 4.59 0.07 -2.28; Zn 67: 2.44 0.99 -4.65; O 153: 1.92 2.42 -3.48", "electrons": "one more than O²⁻, OH⁻, H⁻ and H₂ need", "energy_over_the_mean_of_the_two_neighbouring_charges'_forms_in_HSE06_in_dft,_which_is_positive_if_this_form_is_never_the_stable_one_eV": 1.4, "spin's_spread": {"r²SCAN": 0.03, "LAK": 0.029, "HSE06": 0.027}, "atom_with_the_most_spin_in_its_sphere": {"r²SCAN": "Ga 40", "LAK": "Ga 40", "HSE06": "Ga 40"}, "nuclei,_which_are_any_H_and_the_atoms_with_the_most_spin_or_contact_density": [{"nucleus": "¹H of atom 167", "neighbours_(and_how_many_O_each_metal_has)": "Ga at 1.58 Å (3 O); nearest O at 2.79 and 2.84 Å", "spin_in_s,_p_and_d": {"r²SCAN": "0.009 0.000 0.000", "LAK": "0.010 0.000 0.000", "HSE06": "0.008 0.000 0.000"}, "isotropic_coupling_MHz": {"r²SCAN": 35.9, "LAK": 38.3, "HSE06": 30.2}, "principal_values_MHz": {"r²SCAN": [32.6, 34.4, 40.6], "LAK": [35.1, 36.9, 42.9], "HSE06": [26.7, 28.4, 35.5]}}, {"nucleus": "⁶⁹Ga of atom 40", "neighbours": "O at 1.86, 1.86 and 1.92 Å; nearest metal Zn at 2.69 Å", "from_the_defect_Å": 3.05, "in_the_perfect_film": "O at 1.83, 1.83, 1.84 and 1.87 Å; nearest metal Zn at 2.95 Å", "moved_from_there_Å": 0.11, "spin_in_s,_p_and_d": {"r²SCAN": "0.148 0.114 0.002", "LAK": "0.155 0.116 0.000", "HSE06": "0.158 0.119 0.005"}, "isotropic_coupling_MHz": {"r²SCAN": 2915, "LAK": 3078, "HSE06": 3059}, "principal_values_MHz": {"r²SCAN": [2845, 2846, 3055], "LAK": [3001, 3003, 3229], "HSE06": [2983, 2986, 3209]}}, {"nucleus": "¹⁷O of atom 153", "neighbours_(and_how_many_O_each_metal_has)": "Ga at 1.86 Å (3 O), Zn at 1.92 Å (4 O), Ga at 1.94 Å (5 O)", "from_the_defect_Å": 4.65, "in_the_perfect_film": "Ga at 1.83 Å (4 O), Zn at 1.95 Å (4 O), Ga at 1.95 Å (5 O)", "moved_from_there_Å": 0.21, "spin_in_s,_p_and_d": {"r²SCAN": "0.008 0.090 0.000", "LAK": "0.008 0.093 0.000", "HSE06": "0.009 0.089 0.000"}, "isotropic_coupling_MHz": {"r²SCAN": -74, "LAK": -77, "HSE06": -75}, "principal_values_MHz": {"r²SCAN": [-56, -56, -111], "LAK": [-59, -60, -111], "HSE06": [-57, -57, -111]}}, {"nucleus": "¹⁷O of atom 90", "neighbours_(and_how_many_O_each_metal_has)": "Ga at 1.84 Å (3 O), Zn at 1.88 Å (3 O), Zn at 1.97 Å (4 O)", "from_the_defect_Å": 2.92, "in_the_perfect_film": "Ga at 1.84 Å (4 O), Ga at 1.86 Å (4 O), Zn at 1.90 Å (3 O)", "moved_from_there_Å": 1.47, "spin_in_s,_p_and_d": {"r²SCAN": "0.007 0.083 0.000", "LAK": "0.007 0.084 0.000", "HSE06": "0.007 0.078 0.000"}, "isotropic_coupling_MHz": {"r²SCAN": -60.3, "LAK": -66.0, "HSE06": -60.4}, "principal_values_MHz": {"r²SCAN": [-43.5, -44.0, -93.3], "LAK": [-50.4, -50.7, -96.9], "HSE06": [-44.2, -45.0, -92.1]}}, {"nucleus": "⁶⁷Zn of atom 58", "neighbours": "O at 1.88, 1.90 and 1.92 Å; nearest metal Ga at 2.69 Å", "from_the_defect_Å": 3.62, "in_the_perfect_film": "O at 1.84, 1.87 and 1.90 Å; nearest metal Ga at 2.95 Å", "moved_from_there_Å": 0.27, "spin_in_s,_p_and_d": {"r²SCAN": "0.008 0.023 0.019", "LAK": "0.006 0.023 0.018", "HSE06": "0.010 0.025 0.016"}, "isotropic_coupling_MHz": {"r²SCAN": 31.8, "LAK": 23.9, "HSE06": 38.4}, "principal_values_MHz": {"r²SCAN": [23.9, 27.1, 44.5], "LAK": [15.7, 18.6, 37.2], "HSE06": [30.7, 33.3, 51.4]}}, {"nucleus": "⁶⁷Zn of atom 65", "neighbours": "O at 1.89, 2.00, 2.00 and 2.11 Å; nearest metal Ga at 3.11 Å", "from_the_defect_Å": 5.13, "in_the_perfect_film": "O at 1.93, 1.98, 2.05 and 2.09 Å; nearest metal Ga at 3.15 Å", "moved_from_there_Å": 0.19, "spin_in_s,_p_and_d": {"r²SCAN": "0.004 0.002 0.001", "LAK": "0.004 0.002 0.001", "HSE06": "0.003 0.002 0.001"}, "isotropic_coupling_MHz": {"r²SCAN": 18.4, "LAK": 16.4, "HSE06": 14.5}, "principal_values_MHz": {"r²SCAN": [18.0, 18.4, 18.9], "LAK": [16.0, 16.3, 16.9], "HSE06": [14.1, 14.3, 15.0]}}, {"nucleus": "⁶⁷Zn of atom 67", "neighbours": "O at 1.92, 1.95, 2.05 and 2.15 Å; nearest metal Ga at 2.95 Å", "from_the_defect_Å": 5.34, "in_the_perfect_film": "O at 1.95, 1.95, 2.07 and 2.11 Å; nearest metal Ga at 2.97 Å", "moved_from_there_Å": 0.12, "spin_in_s,_p_and_d": {"r²SCAN": "0.002 0.000 0.000", "LAK": "0.001 0.000 0.000", "HSE06": "0.001 0.000 0.000"}, "isotropic_coupling_MHz": {"r²SCAN": 7.4, "LAK": 5.3, "HSE06": 5.7}, "principal_values_MHz": {"r²SCAN": [7.1, 7.3, 7.7], "LAK": [5.0, 5.2, 5.6], "HSE06": [5.4, 5.5, 6.1]}}], "ESR_pattern's_standard_deviation_mT": {"whole": {"r²SCAN": 116.5, "LAK": 123.0, "HSE06": 122.3}, "without_the_nucleus_that_adds_most": {"r²SCAN": 1.6, "LAK": 1.3, "HSE06": 1.0}}, "run_times": ["r²SCAN single point with spin, and hyperfine couplings, in VASP (168 atoms): 1,760 s on 16 vCPUs (AMD EPYC).", "LAK single point with spin, and hyperfine couplings, in VASP (168 atoms): 1,212 s on 16 vCPUs (AMD EPYC).", "HSE06 single point with spin, and hyperfine couplings, in VASP (168 atoms): 3,707 s on 32 vCPUs (AMD EPYC)."]}